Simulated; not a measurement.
{"film": "CuAl2", "face": "θ-CuAl₂(101)", "precursor": "[Cu(Me-amd)]2", "co_reactants": ["Al(CH3)3", "H2"], "abbreviations": {"HMe-amd": "N,N'-dimethylacetamidine, C4H10N2", "Me-amd": "N,N'-dimethylacetamidinate, C4H9N2"}, "about": "A calculated cycle of thermal atomic layer deposition (ALD), in growth on one face of the film itself, so it says nothing of nucleation on another material. Its values are calculated, and use a measurement only where they say so. The precursor and the process may never have been tried, and volatility wasn't calculated. * marks an adsorbed species, (g) a gas and (s) a solid. Formulas show which atoms are joined, and no multiple bonds.", "caveat": "In rev-vdW-DF2's tests of this slab with Cl, CO and an adatom, a finer k-mesh than the energies' moved an energy of adsorption by up to 0.03 eV (2.5%), a wider cell (where the site was the same) by 0.01 eV (1.1%), and more held layers by 0.11 eV (10.4%), where the percentages are of those energies' mean size. By rev-vdW-DF2's static energies this ending would take up more Al even at the film's Al-poor limit, so a lone fragment here binds to a face that would probably be partly covered. The film is taken to be this form of the crystal, though it may grow in another, or be amorphous.", "series": ["Thermal ALD on θ-CuAl₂(101) with Al(CH3)3 and then H2, in which the metal's precursor changes", "Thermal ALD on θ-CuAl₂(101) from [Cu(Me-amd)]2, in which the co-reactant changes", "Thermal ALD from [Cu(Me-amd)]2 and Al(CH3)3 and then H2, in which the film or its face changes"], "conditions": "[Cu(Me-amd)]2 at 10 Pa for 2 s, then Al(CH3)3 at 100 Pa for 10 s, then H2 at 100 Pa for 10 s, each followed by 5 s in vacuum. Single Cu(Me-amd) units are in equilibrium with larger molecules, which are taken to land as such units with no barrier. Single Al(CH3)3 units are in equilibrium with larger molecules, which are taken to land as such units with no barrier.", "method": {"slab": "The slab was cut from the crystal at rev-vdW-DF2's lattice (a = 6.044, c = 4.870 Å), and is 6.3 Å thick, with its lowest 42% of atoms held and Al and Cu outermost. In rev-vdW-DF2 its surface energy is 20% above that of the lowest face that was tried, (001), at chemical potentials midway between those of the film's equilibria with its two neighbouring solids.", "dft": "Plane-wave PAW DFT in our DFT code. Each adsorbed fragment and each step was calculated alone on a slab about 11 to 14 Å wide. Learned potentials proposed poses and paths, and rev-vdW-DF2 gave the structures and the adsorbates' harmonic vibrations. r²SCAN+rVV10, optB88-vdW and RPBE are single points on those. optB88-vdW is close kin to rev-vdW-DF2, so their agreement shows little. RPBE has no dispersion, and can leave a molecule unbound on those structures, which acts as a false barrier to its landing, so its kinetics means little for bulky precursors.", "network": "The steps were listed by rule: the loss of each ligand, the scissions of small fragments, chosen transfers of H and of ligands, and the ways to volatile products. A step outside that list may be faster. A metal complex or silane that any of our cycles doses is taken only in the pose in which it lands, even where a step makes it on the face. Some have a form that is lower by 0.2 to about 2 eV, so such a step can be far too slow. A larger ligand breaks down only by the one or two routes that a rough search with the learned potential PET-MAD found easiest, and takes H in one order. That choice matters: for one Ru precursor, adding other cycles' carbon fragments cut the growth 7 to 600 times, and the precursor's own deposition thousands of times. The co-reactant by itself runs on all this cycle's steps, which depend on the precursor's ligands, so its own deposit, and whether growth counts as self-limited, can differ greatly between cycles on one face.", "rates": "Harmonic transition-state theory, on the adsorbates' own modes less a saddle's lowest, with those under 50 cm⁻¹ raised to that, and ideal gases with their full entropy. There's no tunnelling, and equivalent paths count once. Diffusion and a molecule's landing in its adsorbed state are assumed to have no barrier. An atom joins or leaves a solid, with no barrier, as a bare adatom. On a flat face a lone one usually lies well above the solid, so the last ligand may leave more easily at a real step or island. A metal atom can also do so with one of the face's O, as at a kink, and in a further run with one halogen. Either can give etching, which may or may not be real. Where DFT's layers of a compound film's own elements, or of Al or Zn, gather into islands, atoms also pass straight between those and the solids, which can speed etching as well as growth, though a step's values are a lone adatom's. Other atoms first have to leave theirs.", "simulation": "Our own mean-field rate equations, with 15 sites a nm² and nothing fitted to measurements, ran from the clean face for up to 100 cycles. Residues can go on building up for thousands, so even a growth that isn't marked as still changing may later fall, or stop. By-products never return, one with a metal, Si or B but no C or H leaves no faster than its vapour pressure in that functional allows (where it isn't also a reactant, and the calculated solids and 100 Pa of O2 can make it up; RPBE's is often many powers of ten above the others', and can give false etching), and the face keeps its structure. In a cycle, residues stay on top and block the face, and a solid that their chemical potentials favour is only noted. The precursor was also run by itself, on the steps that all its cycles on this face share, and once more with its metal's carbides, nitrides, oxides and phosphides free to grow and one atomic layer of the film within reach. Any carbon of its own can also become graphite, with no barrier, in a third such run, and in no other. In those three its own O, and its N except on a nitride, are crowded as its other fragments are. No other solid has a surface of its own, so the model can miss the growth of an oxide that ends a real window. The cycles ended sooner only where they repeated exactly, or were very slow to integrate. Any others are marked as still changing if their deposit varied by over 5% plus 0.005 atoms a nm² in the last 30, unless they swing. A swing's mean can depend on the time steps. The metal and each calculated compound of the film's two elements can grow, with no barrier to nucleation or to mixing, though a bare metal atom reaches a compound only through its pure solid, and one atomic layer of the earlier film can react in each cycle, or in the whole of a reactant's run by itself. Many windows rest on that depth. Bare foreign adatoms that are under 1e-20 a site name no solid, unless the face also holds islands of them, or bare carbon chains.", "crowding": "A fragment's binding weakens as in DFT's layers of it, or of one with the same two or more atoms other than H, and steeply beyond the densest, which a small cell can make too sharp for a large ligand. Any other, and NH3, is raised by the layer's spreading pressure times its van der Waals footprint, and if it's volatile by at most its binding. Any attraction in DFT's layers is left out, unless single atoms gather into islands. A gas with a calculated vapour pressure counts as volatile above 1e-4 Pa, a sharp switch that can itself start or stop the growth. Only this cycle's own layers lend their curves, so another cycle on this face may crowd the same fragment differently. A molecule that may lie on top of the layer takes almost no room, so one that evaporates slowly can pile up past a layer. A metal complex's saddle is raised as its reactants are, and any other by the mean of its two sides. There are no hydrogen bonds between unlike species, so NH3 and H2O are hindered too much. In 5678 of our rev-vdW-DF2 calculations of a fragment or a saddle in a layer of another, made after this rule was chosen, the mean rise was 0.52 eV, and 0.80 eV by this rule, whose mean error was 0.50 eV (77% of the rises' mean size). 40% of those layers were of O, CO, Cl or F, and 75% on pure metals. A full layer can jam, since a step's products need their whole size in it, which can give a false lack of growth. Growth can be very sensitive to those sizes: making one residue 7% smaller cut one cycle's a hundredfold, and giving fragments that differ only in H their own sizes, in place of one, moved some onsets by over 200 K, in several functionals alike. The model also assumes that H crowds only H, that bare metal atoms crowd only each other, that a co-reactant's own O, N, halogen, Si, B, Al or Zn species crowd only each other (but for O beside a halide or oxide precursor), and that all the rest crowd each other. In DFT's layers those groups do crowd each other. The assumption stands in for a real layer's defects and for reactions on top of it, so the groups' amounts can add up to more than a real face holds. One further run has a single group. Where a layer was calculated in two cells, and its lone fragment binds more strongly in the wider one than in the narrower, that gain is left out, as is any smaller repulsion."}, "checks_against_measurements": ["This model missed our pass mark against published processes (70% of each outcome right, and temperatures within 50 K, better than guessing their median and 75% in order). So did an earlier version, whose cases guided its changes. It ran at its own doses, on flat faces, and is fitted to no case, but wasn't built blind to any. Growth counted, self-limited or not, at any temperature that the paper tried, unless one foreign solid stayed favoured. The figures are rev-vdW-DF2's. Its new cases are too few for a pass. Of 6 processes that grew the metal, it grew it in 3, but all of those are just old cases with one more dose. In 6 that grew an oxide or a nitride, it grew no metal, but nothing else either. For 7 precursors, its temperatures of decomposition were a mean 219 K from the published ones (42% of the absolute temperature; +162 K with its sign), or 120 K (23%; +40 K) if their carbon can become graphite, against 85 K for guessing their median. Many of the published ones are only upper bounds, and one is disputed. On the old cases, which are no test of the changes, it grew the metal in 19 of the 24 that did (RPBE in 4, and rev-vdW-DF2 in 2 if every adsorbate crowds every other), and wrongly in 3 of the 11 that didn't. It was off by 78 K (16%; +58 K) in 18 lowest reported temperatures of growth, against 47 K for guessing, and by 267 K (50%; +255 K) in 8 of decomposition, or 126 K (24%; +37 K) with graphite, against 86 K. Temperatures outside 50 to 650 °C count as those ends, and without graphite 9 of the 15 precursors didn't decompose below 650 °C. Most of the processes that grew the metal burn the ligands of Ru, Rh or Ir, and none confirms the model's growth from a chloride, or of a silicide or an aluminide.", "The model also missed our pass mark on published processes for Co, Cu, Ni, Pt, W and four nitrides, with no silicide or aluminide among them. They were listed beforehand, but the model was then changed after runs on closely related cycles, and a few weren't calculated. In rev-vdW-DF2 it grew the metal in 13 of 15 that did (7 if every adsorbate crowds every other, and 4 in RPBE), though two of those were only a Cu precursor's own decomposition. The count stayed at 13 until more of nitrogen's steps were added, which made it 14, but that came after these results had been seen, so the gain is no test. It grew the metal in just 2 of 12 more that had been set aside as poorer tests. It grew a conducting nitride in 2 of 10 that did, and only from 450 °C. Of 28 that gave an oxide, another nitride or nothing, it wrongly grew the conductor in 11 (4 with that crowding), and nothing in 14. With O₂ or O₃ as the only co-reactant, all 12 processes of Co, Cu, Ni and W really gave oxides, but it gave the metal in 7. It was off by a mean 122 K (23% of the absolute temperature; +89 K with its sign) in 11 lowest reported temperatures of growth, most of all on the nitrides, against 79 K for guessing their median. In 11 temperatures of decomposition, many only bounds and none on Cu or Ni, it was off by 264 K (51%; +264 K), or 135 K (26%; +84 K) with graphite, against 66 K. Those figures count as 650 °C the 2 that didn't grow below that, and the 7 that didn't decompose (1 with graphite).", "Against the tabulated enthalpies of 26 whole reactions of 12 precursors (halides, carbonyls and RuO₄), for each molecule of precursor, the mean absolute error was 1.57 eV (47% of the mean size) in rev-vdW-DF2, 1.59 (47%) in r²SCAN+rVV10, 1.94 (57%) in optB88-vdW and 1.76 (52%) in RPBE. Every one was too far uphill in every method, so the methods' spread doesn't show this error. VASP repeated three of them in all but RPBE, and was a further 0.05 to 0.36 eV uphill (2% to 13% of the error). In rev-vdW-DF2, 93 differences between them of over 0.3 eV (5.1 on average) were 15% off, and 95% had the right sign. So rev-vdW-DF2 missed our pass mark (0.5 eV and 15%). For 3 that burn two precursors' ligands, the mean absolute error was 5.53 eV (8.9% of the mean size) in rev-vdW-DF2, 4.46 (7.1%) in r²SCAN+rVV10, 5.67 (9.1%) in optB88-vdW and 4.88 (7.8%) in RPBE. So rev-vdW-DF2 missed our pass mark (the same).", "Against 15 barriers of small molecules on Ru, Rh, Ir and NiAl, derived from measurements (three are those of functionals that match molecular beams, one of them RPBE), the mean absolute error was 0.41 eV (46% of the mean size) in rev-vdW-DF2, 0.50 (55%) in r²SCAN+rVV10, 0.35 (39%) in optB88-vdW and 0.16 (18%) in RPBE. On average rev-vdW-DF2 put the 7 from the gas 0.56 eV (77%) too low, the 5 splittings on the surface 0.29 eV (31%) too low and the 3 recombinations 0.28 eV (22%) too high. In rev-vdW-DF2, 29 differences between them of over 0.2 eV (0.87 on average) were 58% off, and 86% had the right sign. So rev-vdW-DF2 missed our pass mark (0.2 eV and 25%, with differences under 50% off and 85% right in sign). RPBE met it. Trends between faces are barely tested. No measured case had a halogen, a precursor or a large ligand, or was on Mo or a silicide.", "Against 9 binding energies of H, O and small molecules on Ru, Rh and Ir, derived from measurements, the mean absolute error was 0.33 eV (29% of the mean size) in rev-vdW-DF2, 0.49 (43%) in r²SCAN+rVV10, 0.33 (29%) in optB88-vdW and 0.29 (25%) in RPBE. In rev-vdW-DF2, all of them were too strong. RPBE's error is mostly that of NH₃ and two alkanes, which it binds too weakly or not at all. In rev-vdW-DF2, 7 differences between them of over 0.2 eV (0.61 on average) were 25% off, and 100% had the right sign. So rev-vdW-DF2 missed our pass mark (0.2 eV and 25%, with differences under 50% off and 85% right in sign). Trends between faces are barely tested. No measured case had a halogen, a precursor or a large ligand, or was on Mo or a compound."], "this_network": {"fragments": 67, "steps": {"with a saddle": 101, "with no saddle on their lowest proposed path": 1}, "layers": 15}, "how_steps_are_given": "Each functional's list is the reaction energy and the barrier (electronic, in eV), and log10 of the rate constant per second at 200, 300 and 400 °C. All are for the bare face, and count from reactants that lie apart, so crowding changes them. A rate is the constant times each reactant's coverage, and a landing's is for one site at its dose's pressure. The bonds and the prefactor are rev-vdW-DF2's, and the prefactor goes with the electronic barrier at 300 °C. The lists of fastest steps rank only scissions, chosen transfers and desorption, and not additions or most other reverse steps, which may be faster.", "cycle": {"simulation": "rev-vdW-DF2's at 275 °C", "outcome": "self-limited growth, off the film's composition, with solid C favoured", "its last cycle's balance for each Cu atom, to two figures, without traces but with side reactions, which an endless supply of gas can make huge": "0.5 [Cu(Me-amd)]2(g) + 1.4 Al(CH3)3(g) → 0.022 Cu9Al4(s) + 0.26 Cu3Al(s) + Al(Me-amd)(CH3)2(g) + 2.1 CH3(g)", "route": "One closed route along that cycle's net flows, for one unit of Cu3Al. Others run beside it, so its net reaction needn't be the balance. On balance this route takes up no H2.", "net": {"reaction": "3/2 [Cu(Me-amd)]2(g) + 4 Al(CH3)3(g) → Cu3Al(s) + 3 Al(Me-amd)(CH3)2(g) + 6 CH3(g)", "electronic energy, and free energy at 200, 300 and 400 °C with each gas at 1 bar, in eV": {"rev-vdW-DF2": [4.01, 1.19, 0.69, 0.2], "r²SCAN+rVV10": [2.24, -0.59, -1.08, -1.57], "optB88-vdW": [3.99, 1.16, 0.67, 0.18], "RPBE": [3.93, 1.11, 0.61, 0.12]}, "agreement": "The functionals disagree on the sign at 300 °C, where they differ by up to 1.77 eV, or 232% of its mean size.", "by_other_methods": {"about": "Enthalpy at 298 K, partly from measurement. The gases and the solid's free atoms are in each method, in Gaussians, with rev-vdW-DF2's vibrations. The atoms condense by their elements' measured enthalpies of sublimation (CRC Handbook, 2000), and a compound forms from its elements in rev-vdW-DF2. It has no spin–orbit coupling, whose lowering of a heavy atom would put deposition further downhill. No rate or simulation uses it. Against the tabulated enthalpies of 12 reductions of gaseous halides and oxides by H₂, the mean absolute error was 0.46 eV (20% of the mean size) in ωB97M-V, 0.55 (23%) in ωB97M(2) and 0.35 (15%) in CCSD(T). So ωB97M-V missed our pass mark (0.5 eV and 15%). On the 26 reactions by which the slabs' methods were checked, the mean absolute error was 0.72 eV (21% of the mean size) in ωB97M-V, 0.85 (25%) in ωB97M(2) and 0.32 (9.4%) in CCSD(T). On the 3 that burn ligands, the mean absolute error was 1.68 eV (2.7% of the mean size) in ωB97M-V, 1.68 (2.7%) in ωB97M(2) and 0.32 (2.1%) in CCSD(T) (on the 1 that gave a value). No scored case had Rh or Ir.", "enthalpy_at_25_°C_eV": {"CCSD(T)": 4.52, "ωB97M-V": 3.68, "ωB97M(2)": 4.73}}}, "doses": [{"dose": "[Cu(Me-amd)]2", "sum": "3 Cu3Al(s) + 3/2 [Cu(Me-amd)]2(g) → 3 Al(Me-amd)* + 12 Cu*", "steps": [{"step": "[Cu(Me-amd)]2(g) → 2 Cu(Me-amd)*", "times": "3/2", "rev-vdW-DF2": [-4.99, 0.0, 3.7, 3.6, 3.6], "r²SCAN+rVV10": [-5.95, 0.0, 3.7, 3.6, 3.6], "optB88-vdW": [-4.98, 0.0, 3.7, 3.6, 3.6], "RPBE": [-2.92, 0.0, 3.7, 3.6, 3.6]}, {"step": "Cu(Me-amd)* → Cu* + Me-amd*", "times": "3", "rev-vdW-DF2": [0.11, 0.39, 8.1, 8.8, 9.3], "r²SCAN+rVV10": [0.29, 0.53, 6.6, 7.6, 8.3], "optB88-vdW": [0.07, 0.36, 8.4, 9.1, 9.5], "RPBE": [-0.03, 0.47, 7.3, 8.1, 8.7], "bonds_at_the_saddle": "Cu–N 2.51 Å", "log10_prefactor": 12.2}, {"step": "Cu3Al(s) → 3 Cu(s) + Al*", "times": "3", "reaction_energy_eV": {"rev-vdW-DF2": 0.78, "r²SCAN+rVV10": 0.77, "optB88-vdW": 0.75, "RPBE": 0.78}}, {"step": "Al* + Me-amd* → Al(Me-amd)*", "times": "3", "rev-vdW-DF2": [-0.17, 0.36, 8.6, 9.2, 9.6], "r²SCAN+rVV10": [-0.32, 0.37, 8.5, 9.1, 9.6], "optB88-vdW": [-0.16, 0.39, 8.2, 8.9, 9.4], "RPBE": [-0.23, 0.6, 6.0, 7.1, 7.8], "bonds_at_the_saddle": "Al–N 2.39 Å", "log10_prefactor": 12.4}, {"step": "Cu(s) → Cu*", "times": "9", "reaction_energy_eV": {"rev-vdW-DF2": 0.0, "r²SCAN+rVV10": -0.02, "optB88-vdW": 0.02, "RPBE": -0.13}}]}, {"dose": "Al(CH3)3", "sum": "3 Al(Me-amd)* + 4 Al(CH3)3(g) + 12 Cu* → 4 Cu3Al(s) + 3 Al(Me-amd)(CH3)2(g) + 6 CH3(g)", "steps": [{"step": "Al(CH3)3(g) → Al(CH3)3*", "times": "4", "rev-vdW-DF2": [-0.87, 0.0, 5.0, 4.9, 4.9], "r²SCAN+rVV10": [-1.08, 0.0, 5.0, 4.9, 4.9], "optB88-vdW": [-0.9, 0.0, 5.0, 4.9, 4.9], "RPBE": [-0.03, 0.0, 0.4, 0.5, 0.7]}, {"step": "Al(CH3)3* → Al(CH3)2* + CH3*, with no saddle by assumption", "times": "4", "note": "Many starts of Al(CH3)3* fell apart as they relaxed on the learned potential PET-MAD, so the simulation lets it split and rejoin with no saddle, beside any path that has one. DFT didn't test that.", "reaction_energy_eV": {"rev-vdW-DF2": -0.31, "r²SCAN+rVV10": -0.38, "optB88-vdW": -0.32, "RPBE": -0.43}}, {"step": "Al(CH3)2* → Al(CH3)* + CH3*", "times": "4", "rev-vdW-DF2": [-0.08, 0.5, 6.3, 7.2, 7.9], "r²SCAN+rVV10": [-0.24, 0.32, 8.2, 8.8, 9.2], "optB88-vdW": [0.03, 0.57, 5.5, 6.6, 7.3], "RPBE": [-0.09, 0.63, 5.0, 6.1, 6.9], "bonds_at_the_saddle": "Al–C 2.56 Å", "log10_prefactor": 11.6}, {"step": "Al(CH3)* → Al* + CH3*", "times": "4", "rev-vdW-DF2": [0.08, 0.76, 3.6, 5.0, 6.0], "r²SCAN+rVV10": [-0.01, 0.9, 2.2, 3.8, 5.0], "optB88-vdW": [0.08, 0.76, 3.7, 5.0, 6.0], "RPBE": [0.22, 0.94, 1.7, 3.4, 4.6], "bonds_at_the_saddle": "Al–C 2.40 Å", "log10_prefactor": 11.7}, {"step": "Al(Me-amd)* + CH3* → Al(Me-amd)(CH3)*", "times": "3", "rev-vdW-DF2": [-0.19, 0.51, 8.7, 9.7, 10.4], "r²SCAN+rVV10": [-0.04, 0.61, 7.7, 8.8, 9.6], "optB88-vdW": [-0.28, 0.46, 9.3, 10.1, 10.7], "RPBE": [-0.14, 0.27, 11.4, 11.9, 12.2], "bonds_at_the_saddle": "Al–C 2.55 Å", "log10_prefactor": 14.2}, {"step": "Al(Me-amd)(CH3)* + CH3* → Al(Me-amd)(CH3)2*", "times": "3", "rev-vdW-DF2": [0.17, 0.42, 7.0, 7.8, 8.3], "r²SCAN+rVV10": [0.36, 0.5, 6.2, 7.1, 7.7], "optB88-vdW": [0.11, 0.41, 7.1, 7.9, 8.4], "RPBE": [0.29, 0.56, 5.5, 6.6, 7.3], "bonds_at_the_saddle": "Al–C 2.50 Å", "log10_prefactor": 11.5}, {"step": "Al(Me-amd)(CH3)2* → Al(Me-amd)(CH3)2(g)", "times": "3", "rev-vdW-DF2": [1.37, 1.37, 5.8, 8.2, 9.8], "r²SCAN+rVV10": [1.61, 1.61, 3.2, 6.0, 7.9], "optB88-vdW": [1.47, 1.47, 4.7, 7.2, 9.0], "RPBE": [-0.14, 0.0, 13.0, 13.1, 13.1], "log10_prefactor": 20.2}, {"step": "CH3* → CH3(g)", "times": "6", "rev-vdW-DF2": [2.19, 2.19, -6.5, -2.7, 0.0], "r²SCAN+rVV10": [2.18, 2.18, -6.4, -2.6, 0.1], "optB88-vdW": [2.18, 2.18, -6.4, -2.6, 0.0], "RPBE": [1.79, 1.79, -2.3, 0.8, 2.9], "log10_prefactor": 16.6}, {"step": "Cu* → Cu(s)", "times": "12", "reaction_energy_eV": {"rev-vdW-DF2": 0.0, "r²SCAN+rVV10": 0.02, "optB88-vdW": -0.02, "RPBE": 0.13}}, {"step": "3 Cu(s) + Al* → Cu3Al(s)", "times": "4", "reaction_energy_eV": {"rev-vdW-DF2": -0.78, "r²SCAN+rVV10": -0.77, "optB88-vdW": -0.75, "RPBE": -0.78}}]}]}, "competing_reactions": {"fastest_steps_of_each_reactant_and_ligand": {"Cu(Me-amd)*": [{"step": "Cu(Me-amd)* → Cu* + Me-amd*", "values": "as above"}, {"step": "Cu(Me-amd)* + H* → Cu* + HMe-amd*", "rev-vdW-DF2": [0.56, 1.31, -0.6, 1.8, 3.5], "r²SCAN+rVV10": [0.71, 1.47, -2.3, 0.4, 2.3], "optB88-vdW": [0.58, 1.37, -1.2, 1.3, 3.1], "RPBE": [0.3, 1.28, -0.2, 2.1, 3.8], "bonds_at_the_saddle": "Cu–N 2.12 Å, N–H 1.40 Å", "log10_prefactor": 13.4}, {"step": "Cu(Me-amd)* → Cu(CH3NC(CH2)NCH3)* + H*", "rev-vdW-DF2": [0.66, 1.43, -1.8, 0.5, 2.1], "r²SCAN+rVV10": [0.71, 1.56, -3.3, -0.7, 1.1], "optB88-vdW": [0.63, 1.43, -1.8, 0.5, 2.1], "RPBE": [0.91, 1.77, -5.5, -2.5, -0.4], "bonds_at_the_saddle": "C–H 1.75 Å", "log10_prefactor": 13.0}, {"step": "Cu(Me-amd)* → Cu(Me-amd)(g)", "rev-vdW-DF2": [4.76, 4.76, -30.2, -21.6, -15.6], "r²SCAN+rVV10": [5.46, 5.46, -37.7, -27.8, -20.8], "optB88-vdW": [4.77, 4.77, -30.3, -21.7, -15.6], "RPBE": [3.41, 3.41, -15.8, -9.7, -5.5], "log10_prefactor": 20.3}], "Al(CH3)3*": [{"step": "Al(CH3)3* → Al(CH3)2* + CH3*", "rev-vdW-DF2": [-0.31, 0.02, 12.6, 12.6, 12.7], "r²SCAN+rVV10": [-0.38, 0.01, 12.7, 12.7, 12.7], "optB88-vdW": [-0.32, 0.01, 12.7, 12.7, 12.7], "RPBE": [-0.43, 0.01, 12.7, 12.7, 12.7], "bonds_at_the_saddle": "Al–C 2.79 Å", "log10_prefactor": 12.8}, {"step": "Al(CH3)3* → Al(CH3)3(g)", "rev-vdW-DF2": [0.87, 0.87, 8.7, 10.1, 11.1], "r²SCAN+rVV10": [1.08, 1.08, 6.4, 8.3, 9.5], "optB88-vdW": [0.9, 0.9, 8.4, 9.9, 10.9], "RPBE": [0.03, 0.03, 13.0, 13.1, 13.1], "log10_prefactor": 17.8}], "H2*": [{"step": "H2* → H2(g)", "rev-vdW-DF2": [0.04, 0.04, 11.5, 11.4, 11.4], "r²SCAN+rVV10": [0.04, 0.04, 11.6, 11.5, 11.4], "optB88-vdW": [0.06, 0.06, 11.4, 11.3, 11.3], "RPBE": [-0.01, 0.0, 12.1, 11.9, 11.7], "log10_prefactor": 11.8}, {"step": "H2* → 2 H*", "rev-vdW-DF2": [-0.45, 0.68, 3.5, 4.6, 5.3], "r²SCAN+rVV10": [-0.78, 0.42, 6.2, 6.8, 7.3], "optB88-vdW": [-0.41, 0.79, 2.3, 3.6, 4.5], "RPBE": [-0.34, 0.83, 2.0, 3.3, 4.3], "bonds_at_the_saddle": "H–H 1.23 Å", "log10_prefactor": 10.6}], "Me-amd*": [{"step": "Me-amd* → CH3CNCH3* + CH3N*", "rev-vdW-DF2": [-0.11, 1.09, 2.1, 4.0, 5.3], "r²SCAN+rVV10": [-0.19, 1.15, 1.5, 3.5, 4.8], "optB88-vdW": [-0.18, 1.05, 2.5, 4.3, 5.6], "RPBE": [-0.02, 1.37, -0.9, 1.5, 3.2], "bonds_at_the_saddle": "C–N 2.16 Å", "log10_prefactor": 13.6}, {"step": "Me-amd* → CH3NC(CH2)NCH3* + H*", "rev-vdW-DF2": [0.53, 1.31, 0.3, 2.4, 3.9], "r²SCAN+rVV10": [0.5, 1.2, 1.5, 3.4, 4.7], "optB88-vdW": [0.52, 1.36, -0.2, 2.0, 3.5], "RPBE": [0.84, 1.7, -3.8, -1.0, 1.0], "bonds_at_the_saddle": "C–H 1.74 Å", "log10_prefactor": 13.9}], "CH3*": [{"step": "CH3* → CH2* + H*", "rev-vdW-DF2": [0.57, 1.35, -0.9, 1.4, 3.0], "r²SCAN+rVV10": [0.5, 1.33, -0.6, 1.6, 3.2], "optB88-vdW": [0.6, 1.42, -1.6, 0.8, 2.5], "RPBE": [0.72, 1.47, -2.1, 0.4, 2.2], "bonds_at_the_saddle": "C–H 1.92 Å", "log10_prefactor": 13.3}, {"step": "CH3* → CH3(g)", "values": "as above"}]}, "the_precursor_alone": {"about": "One dose and purge of the precursor on the clean face at 400 °C, in rev-vdW-DF2's simulation.", "gases_given_off_less_taken_up_per_nm2": {"HCN(g)": 94, "CH3CHNCH3(g)": 94, "[Cu(Me-amd)]2(g)": -64, "H2(g)": 41, "HMe-amd(g)": 29, "C2H2(g)": 2.1, "C2H4(g)": 2.0}, "left_on_each_nm2": {"Cu*": 6.5, "N*": 4.1, "CH3NC(CH)N*": 1.6, "C*": 1.2, "CHCN*": 0.13}, "one_of_its_routes": "[Cu(Me-amd)]2(g) → 2 Cu(s) + HMe-amd(g) + CH3CHNCH3(g) + HCN(g)", "steps": [{"step": "[Cu(Me-amd)]2(g) → 2 Cu(Me-amd)*", "values": "as above"}, {"step": "Cu(Me-amd)* → Cu* + Me-amd*", "times": "2", "values": "as above"}, {"step": "Me-amd* → CH3CNCH3* + CH3N*", "values": "as above"}, {"step": "CH3N* → CH2N* + H*", "rev-vdW-DF2": [0.56, 1.36, 0.0, 2.2, 3.8], "r²SCAN+rVV10": [0.41, 1.42, -0.7, 1.7, 3.3], "optB88-vdW": [0.55, 1.41, -0.6, 1.8, 3.4], "RPBE": [0.98, 1.48, -1.3, 1.2, 2.9], "bonds_at_the_saddle": "C–H 1.67 Å", "log10_prefactor": 14.2}, {"step": "CH2N* → HCN* + H*", "rev-vdW-DF2": [0.42, 1.08, 3.2, 5.0, 6.2], "r²SCAN+rVV10": [0.42, 1.2, 2.0, 4.0, 5.4], "optB88-vdW": [0.47, 1.16, 2.4, 4.3, 5.6], "RPBE": [0.37, 1.04, 3.6, 5.3, 6.5], "bonds_at_the_saddle": "C–H 1.86 Å", "log10_prefactor": 14.5}, {"step": "Me-amd* + H* → HMe-amd*", "rev-vdW-DF2": [0.45, 1.18, 0.9, 3.1, 4.6], "r²SCAN+rVV10": [0.42, 1.29, -0.2, 2.1, 3.8], "optB88-vdW": [0.51, 1.27, 0.0, 2.3, 3.9], "RPBE": [0.33, 1.35, -0.8, 1.6, 3.4], "bonds_at_the_saddle": "N–H 1.41 Å", "log10_prefactor": 13.5}, {"step": "HMe-amd* → HMe-amd(g)", "rev-vdW-DF2": [1.49, 1.49, 2.8, 5.4, 7.1], "r²SCAN+rVV10": [1.78, 1.78, -0.2, 2.9, 5.0], "optB88-vdW": [1.54, 1.54, 2.3, 4.9, 6.8], "RPBE": [0.5, 0.5, 13.0, 13.1, 13.1], "log10_prefactor": 18.5}, {"step": "CH3CNCH3* + H* → CH3CHNCH3*", "rev-vdW-DF2": [-0.16, 0.73, 5.5, 6.8, 7.8], "r²SCAN+rVV10": [0.03, 0.96, 3.1, 4.8, 6.0], "optB88-vdW": [-0.19, 0.75, 5.3, 6.7, 7.6], "RPBE": [-0.05, 0.73, 5.5, 6.8, 7.7], "bonds_at_the_saddle": "C–H 1.54 Å", "log10_prefactor": 13.2}, {"step": "CH3CHNCH3* → CH3CHNCH3(g)", "rev-vdW-DF2": [1.35, 1.35, 4.7, 7.0, 8.7], "r²SCAN+rVV10": [1.51, 1.51, 3.0, 5.6, 7.5], "optB88-vdW": [1.44, 1.44, 3.7, 6.3, 8.0], "RPBE": [0.28, 0.28, 13.0, 13.1, 13.1], "log10_prefactor": 18.9}, {"step": "HCN* → HCN(g)", "rev-vdW-DF2": [1.49, 1.49, 1.6, 4.3, 6.2], "r²SCAN+rVV10": [1.55, 1.55, 1.0, 3.8, 5.7], "optB88-vdW": [1.51, 1.51, 1.4, 4.1, 6.0], "RPBE": [0.63, 0.63, 10.8, 11.9, 12.7], "log10_prefactor": 17.4}, {"step": "Cu* → Cu(s)", "times": "2", "values": "as above"}]}, "by_thermodynamics": {"about": "Each reactant's most favourable overall reaction by itself or with the film, whatever its rate, among the calculated solids and this network's gases, by rev-vdW-DF2's free energy at 300 °C.", "[Cu(Me-amd)]2": {"reaction": "50/3 CuAl2(s) + [Cu(Me-amd)]2(g) → 8/3 Al4C3(s) + 56/3 CuAl(s) + 4 AlN(s) + 9 H2(g)", "electronic energy, and free energy at 200, 300 and 400 °C with each gas at 1 bar, in eV": {"rev-vdW-DF2": [-14.93, -20.02, -20.63, -21.26], "r²SCAN+rVV10": [-17.41, -22.5, -23.11, -23.74], "optB88-vdW": [-17.39, -22.48, -23.1, -23.72], "RPBE": [-9.84, -14.93, -15.54, -16.17]}, "agreement": "The functionals agree on the sign at 300 °C, where they differ by up to 7.57 eV, or 37% of its mean size."}, "Al(CH3)3": {"reaction": "3 CuAl2(s) + Al(CH3)3(g) → Al4C3(s) + 3 CuAl(s) + 9/2 H2(g)", "electronic energy, and free energy at 200, 300 and 400 °C with each gas at 1 bar, in eV": {"rev-vdW-DF2": [-0.13, -2.18, -2.44, -2.7], "r²SCAN+rVV10": [-0.29, -2.34, -2.6, -2.87], "optB88-vdW": [-0.52, -2.57, -2.83, -3.1], "RPBE": [1.31, -0.74, -1.0, -1.27]}, "agreement": "The functionals agree on the sign at 300 °C, where they differ by up to 1.83 eV, or 83% of its mean size."}, "H2": "none"}, "decomposition_in_the_gas": {"method": "Single points in Gaussian bases in our DFT code, on PBE0-D3(BJ) structures, for the single steps that a search with the learned potential OrbMol-v2 found likeliest. Saddles have transition-state theory's rates, and bonds that break without one a ceiling, from rejoining at every collision. The rates are for 10 Pa of the vapour in 100 Pa of N2, and are forward ones alone, so less is lost where the products rejoin. Surfaces, chains and routes of several steps aren't counted, and can be far faster. Against 5 measured rates of silanes' and aluminium alkyls' eliminations at high pressure, the rates were off by a mean factor of 18.1 in ωB97M-V, 19.8 in PBE0-D3(BJ) and 86.0 in r²SCAN-D4. As free-energy barriers, in ωB97M-V, 8 differences between them of over 0.2 eV (0.68 on average) were 29% off, and 100% had the right sign. So ωB97M-V missed our pass mark (tenfold, with differences under 50% off and 85% right in sign). No transition metal's rate was checked, nor the slowing at low pressure. These rates aren't in the simulation.", "[Cu(Me-amd)]2": {"fastest_at_400_°C": "Cu(Me-amd) → CuH + CH3NC(CH3)NCH2", "doubts": ["These are the rates of the route through single Cu(Me-amd) alone, and neither the vapour's rate nor a ceiling on it: at 300 °C it's mostly oligomers, which may decompose far faster by themselves."], "log10 of the calculated channels' forward rate per second at 200, 300 and 400 °C": {"ωB97M-V": [-14.0, -7.5, -3.3], "PBE0-D3(BJ)": [-16.1, -9.0, -4.3], "r²SCAN-D4": [-18.1, -10.8, -6.0], "ωB97M(2)": [-18.1, -10.6, -5.7], "CCSD(T)": [-17.8, -10.3, -5.5]}, "notes_on_the_results": {"doubts": ["The splitting of Cu2(Me-amd)2 isn't counted as decomposition. In ωB97M-V, under 0.1% of the formula units in 10 Pa are single Cu(Me-amd) at 100 °C, and under 0.1% at 400 °C. The total lacks their reactions with each other, and the oligomers' own channels."]}}, "Al(CH3)3": {"fastest_at_400_°C": "Al(CH3)3 → Al(CH3)2 + CH3", "log10 of a ceiling on the calculated channels' forward rate per second at 200, 300 and 400 °C": {"ωB97M-V": [-21.6, -14.8, -9.9], "PBE0-D3(BJ)": [-18.9, -12.6, -8.1], "r²SCAN-D4": [-17.6, -11.4, -7.1], "ωB97M(2)": [-21.1, -14.3, -9.6], "CCSD(T)": [-20.3, -13.7, -9.0]}}, "H2": {"fastest_at_400_°C": "H2 → 2 H", "log10 of a ceiling on the calculated channels' forward rate per second at 200, 300 and 400 °C": {"ωB97M-V": [-39.8, -31.6, -25.8], "PBE0-D3(BJ)": [-38.0, -30.1, -24.5], "r²SCAN-D4": [-39.4, -31.3, -25.6], "ωB97M(2)": [-39.8, -31.6, -25.8], "CCSD(T)": [-40.2, -31.9, -26.1]}}}}, "simulated_growth": {"about": "Simulated every 25 °C. Growth is the metal's atoms a nm² in the last cycle, and counts from 0.15. It's unlimited, as in chemical vapour deposition, if it's over 30 or if a dose of the precursor by itself still deposits over a quarter as much after 200 to 1,900 s of it, on the shared steps, which lack any traps or routes that this cycle's add. That deposit may then still be changing, by tenfold or more. What one reactant deposits otherwise is named at about that share, and etching is a net loss of the metal. Such rates assume an endless supply of gas. Self-limited growth needn't be saturated, since the cycle may clear the residues that stop a reactant by itself. A window is where growth is self-limited, the metal's share of the deposit is within 9 at.% of the film's, the precursor doesn't go on depositing with its residues, and no foreign solid is named. One is named only if it's favoured at the end of every dose (in unlimited growth, of the precursor's), among the elements and the incomplete set of compounds, nearly all binary, that were calculated. The face also has to hold over one atom a nm² of each of its foreign elements, even if only in whole ligands, so a solid may be favoured within a window too. Of several, the one that gains most for each of its atoms is named, though another may be more stable. Where the cycles swing, and no solid passes that test in all of them, one that passes it in over half of them is named. Wherever growth passed those tests as self-limited, up to five cycles were also run with the precursor's dose 100 times as long, and likewise with that of any co-reactant with Al or Zn. The precursor's part of a deposit is its metal, and that co-reactant's is all the rest. Unless that part was then under 4.5 atoms a nm², or under 7.5 times the usual growth, whole runs followed with the dose 10 and 100 times as long, and one that swings gives its mean. A rise from one length to the next is steep if each usual dose's length adds over 0.15 atoms a nm², and over a quarter of the usual growth. Growth doesn't count as self-limited where that part passes 45 atoms a nm² (80 for the precursor on a metal, with a co-reactant of Si or B, or with one of Al or Zn where the precursor alone deposits under 0.15) with or after a steep rise, even if it then levels off. Where the hundredfold dose gave under 45, but over 13.5 and over 22.5 times the usual growth, a dose 1,000 times as long was run too, which counts only if its own rise is steep. All those runs start from the clean face, which a longer dose can poison sooner, so a rise can be missed. The amounts are given up to 400 °C, and not for the further runs. All four functionals put every checked deposition from a halide, a carbonyl or RuO4 too far uphill, by about half of its enthalpy's mean size, so a lack of growth, or etching, may be false even where they agree.", "doubt": "Any metal from the precursor by itself grows at this compound face's rates, though it would soon cover the face, so such growth may be false. As the precursor lands, a ligand already lets go of much of its hold on the metal, so its binding includes that, and its first barriers aren't those of the whole molecule. Whether a search finds such a form is partly chance, and can make similar precursors' binding differ by over 2 eV. The precursor's carbon has no sink in the model's main runs, so any that stays shuts the face, and limits the growth by assumption. A lack of deposition by the precursor alone, or a window's upper end, is therefore no sign that it's stable. In the other limit, if its carbon can also become graphite with no barrier, which may be too easy, the precursor alone first goes on depositing at 400 °C in rev-vdW-DF2. Only bare C atoms and chains become graphite, so any other fragments can jam the face, and delay that by over 100 K. Growth counts as self-limited at 250 to 275 and 325 °C in optB88-vdW; 300 to 350 °C in RPBE, though it's unlimited at a lower temperature. Only thresholds tell the two apart, so it may still rise in step with the dose. At 100 °C in RPBE, where no growth is given, Cu starts to deposit within 200 more cycles, though perhaps not as the pure film. A functional was run so long at one temperature at most, so growth may start late at others too. At 200 and 275 to 350 °C in r²SCAN+rVV10; 300 °C in optB88-vdW the cycles don't settle, but swing, and their mean is given. Such swings need the model's uniform layer, and may not be real. In rev-vdW-DF2 at 300 to 400 °C a dose converts or removes nearly all of the main solid in the one layer within reach, so with a deeper reach it might go on. Near or below the simulated amounts of Cu*, Me-amd*, C* and N*, DFT's layers rebuild the face or react, so their saturation is unsure, and a real face may go on reacting.", "rev-vdW-DF2": {"outcomes": {"50 to 75 °C": "no growth of CuAl2, with solid C favoured", "100 to 150 °C": "self-limited growth, off the film's composition, with solid C favoured", "175 to 225 °C": "no growth of CuAl2, with solid C favoured", "250 to 275 °C": "self-limited growth, off the film's composition, with solid C favoured", "300 to 325 °C": "self-limited growth, off the film's composition, with solid C favoured; a dose converts or removes nearly all of the main solid within reach, so the amounts may depend on that assumed depth", "350 °C": "self-limited growth, off the film's composition, with solid AlN favoured; a dose converts or removes nearly all of the main solid within reach, so the amounts may depend on that assumed depth", "375 °C": "growth, off the film's composition, with solid AlN favoured; a dose converts or removes nearly all of the main solid within reach, so the amounts may depend on that assumed depth; the deposit rises steeply with a longer dose of Al(CH3)3, to several layers", "400 °C": "unlimited growth, off the film's composition, with solid C favoured; a dose converts or removes nearly all of the main solid within reach, so the amounts may depend on that assumed depth", "425 to 500 °C": "unlimited growth, with solid C favoured; a dose converts or removes nearly all of the main solid within reach, so the amounts may depend on that assumed depth", "525 to 600 °C": "unlimited growth, off the film's composition, with solid C favoured; a dose converts or removes nearly all of the main solid within reach, so the amounts may depend on that assumed depth; the co-reactant by itself, from the clean face, goes on depositing its own metal", "625 to 650 °C": "unlimited growth, off the film's composition, with solid C favoured; the co-reactant by itself, from the clean face, goes on depositing its own metal"}, "°C": [100, 150, 200, 250, 300, 350, 400], "Cu in a cycle": [0.49, 0.57, 0.022, 0.16, 1.6, 2.8, 44], "Al in a cycle": [0, 0, 0.018, 0.054, 0.69, 1.3, 45], "Cu from the precursor alone, with no sink for its carbon": [0.026, 0, 0, 0, 0, 0.02, 0.31], "Cu from the precursor alone, if its residues can form solids, and its carbon graphite, with no barrier": [0.026, 0, 0, 0, 0, 0.017, 0.19], "atoms a nm² in a cycle with longer doses of Al(CH3)3": {"350 °C": {"times as long": [1, 10, 100], "Cu": [2.8, 3.0, 4.7], "Al": [1.3, 4.9, 35]}, "375 °C": {"times as long": [1, 10, 100], "Cu": [3.2, 5.8, 12], "Al": [2.7, 14, 120]}}, "still_changing_in_the_last_cycle": "100 and 150 to 225 °C", "earlier_cycles_that_did_grow_where_the_last_doesn't,_if_ten_or_more": {"175 °C": 26, "200 °C": 12}, "where_the_layer_swings_from_cycle_to_cycle_so_that_the_last_ones'_mean_is_given": "325 °C", "C left in broken ligands by its first dose": [0.63, 7.9, 9.2, 9.8, 12, 12, 6.2], "at_75_°C_where_the_cycles_give_no_growth": {"left_on_each_nm2": {"CH3N*": 3.3, "Al(Me-amd)*": 2.7, "Cu*": 1.2, "Me-amd*": 0.9}, "most_limiting_step": "None was found within a few cycles, but making Me-amd* → CH3CNCH3* + CH3N* ten times faster both ways helps later. Over the last 20 of 200 more cycles the mean growth is 0.0065 with that haste, and -0.0028 without. No other step was followed so long."}}, "r²SCAN+rVV10": {"outcomes": {"50 to 100 °C": "self-limited growth, off the film's composition, with solid C favoured", "125 °C": "self-limited growth, off the film's composition, with solid AlN favoured", "150 to 250 °C": "growth, off the film's composition, with solid C favoured; the co-reactant by itself, from the clean face, goes on depositing its own metal", "275 to 300 °C": "growth, off the film's composition, with solid AlN favoured; the co-reactant by itself, from the clean face, goes on depositing its own metal", "325 to 375 °C": "growth, with solid AlN favoured; the co-reactant by itself, from the clean face, goes on depositing its own metal", "400 to 425 °C": "the cycles deposit an excess of the co-reactant's metal, off the film's composition, with solid AlN favoured; the co-reactant by itself, from the clean face, goes on depositing its own metal", "450 to 525 °C": "the cycles deposit an excess of the co-reactant's metal, off the film's composition; a dose converts or removes nearly all of the main solid within reach, so the amounts may depend on that assumed depth; the co-reactant by itself, from the clean face, goes on depositing its own metal", "550 to 650 °C": "unlimited growth, off the film's composition, with solid C favoured; a dose converts or removes nearly all of the main solid within reach, so the amounts may depend on that assumed depth; the co-reactant by itself, from the clean face, goes on depositing its own metal"}, "°C": [100, 150, 200, 250, 300, 350, 400], "Cu in a cycle": [3.3, 0.46, 0.72, 1.7, 0.96, 1.6, 3.3], "Al in a cycle": [0.063, 0, 0.14, 0.8, 0.99, 4.2, 67], "Cu from the precursor alone, with no sink for its carbon": [0, 0.015, 0, 0, 0, 0, 0.019], "Cu from the precursor alone, if its residues can form solids, and its carbon graphite, with no barrier": [0, 0.015, 0, 0, 0, 0, 0.0078], "atoms from Al(CH3)3 alone, in one dose after a long exposure of the clean face": [0, 0.35, 7.8, 95, 680, 3700, 15000], "still_changing_in_the_last_cycle": "100 to 125 and 375 °C", "where_the_layer_swings_from_cycle_to_cycle_so_that_the_last_ones'_mean_is_given": "200, 275 to 350 and 425 °C", "C left in broken ligands by its first dose": [1.1, 10, 12, 12, 12, 12, 11]}, "optB88-vdW": {"outcomes": {"50 °C": "no growth of CuAl2, with solid AlN favoured", "75 to 100 °C": "no growth of CuAl2, with solid C favoured", "125 °C": "self-limited growth, off the film's composition, with solid C favoured", "150 °C": "unlimited growth, off the film's composition, with solid C favoured", "175 to 225 °C": "no growth of CuAl2, with solid C favoured", "250 to 275 °C": "self-limited growth, off the film's composition, with solid C favoured", "300 °C": "growth, off the film's composition, with solid C favoured; a dose converts or removes nearly all of the main solid within reach, so the amounts may depend on that assumed depth; the deposit rises steeply with a longer dose of Al(CH3)3, to several layers", "325 °C": "self-limited growth, off the film's composition, with solid AlN favoured; a dose converts or removes nearly all of the main solid within reach, so the amounts may depend on that assumed depth", "350 °C": "growth, off the film's composition, with solid AlN favoured; a dose converts or removes nearly all of the main solid within reach, so the amounts may depend on that assumed depth; the deposit rises steeply with a longer dose of Al(CH3)3, to several layers", "375 °C": "growth, off the film's composition, with solid AlN favoured; the deposit rises steeply with a longer dose of Al(CH3)3, to several layers", "400 to 575 °C": "unlimited growth, off the film's composition, with solid C favoured; a dose converts or removes nearly all of the main solid within reach, so the amounts may depend on that assumed depth", "600 to 650 °C": "unlimited growth, off the film's composition, with solid C favoured"}, "°C": [100, 150, 200, 250, 300, 350, 400], "Cu in a cycle": [0.02, 0.62, 0.046, 0.16, 2.3, 3.2, 140], "Al in a cycle": [0, 0, 0.015, 0.041, 0.54, 1.5, 62], "Cu from the precursor alone, with no sink for its carbon": [0.0052, 0.16, 0, 0, 0.01, 0.029, 0.4], "Cu from the precursor alone, if its residues can form solids, and its carbon graphite, with no barrier": [0.0052, 0.16, 0, 0, 0.0099, 0.03, 0.31], "atoms a nm² in a cycle with longer doses of Al(CH3)3": {"300 °C": {"times as long": [1, 10, 100], "Cu": [2.3, 2.8, 170], "Al": [0.54, 1.3, 58]}, "350 °C": {"times as long": [1, 10, 100], "Cu": [3.2, 4.4, 280], "Al": [1.5, 4.7, 120]}, "375 °C": {"times as long": [1, 10, 100], "Cu": [4.3, 210, 240], "Al": [2.7, 92, 100]}}, "still_changing_in_the_last_cycle": "175 to 200 and 250 °C", "earlier_cycles_that_did_grow_where_the_last_doesn't,_if_ten_or_more": {"175 °C": 86, "200 °C": 22, "225 °C": 20}, "where_the_layer_swings_from_cycle_to_cycle_so_that_the_last_ones'_mean_is_given": "300 °C", "C left in broken ligands by its first dose": [0.48, 9.4, 7.6, 4.3, 7.1, 12, 4.3], "at_100_°C_where_the_cycles_give_no_growth": {"left_on_each_nm2": {"CH3N*": 4.1, "Al(Me-amd)*": 2.7, "Cu*": 2.3, "CH3CNCH2*": 1.1}, "most_limiting_step": "CH3N* → CH2N* + H*, in the dose and purge of H2. Its barrier on the bare face is 1.41 eV. Made ten times faster both ways, it raises the growth a few cycles later from 0.02 to 0.13, the most of 1 tried that pile up no residue. Over the last 20 of 200 more cycles the mean growth is 0.16 with that haste, and -0.0032 without."}}, "RPBE": {"outcomes": {"50 to 75 °C": "no growth of CuAl2, with solid AlN favoured", "100 °C": "no growth of CuAl2, with solid C favoured", "125 to 200 °C": "self-limited growth, off the film's composition, with solid C favoured", "225 °C": "self-limited growth, off the film's composition", "250 °C": "unlimited growth, off the film's composition, with solid C favoured", "275 °C": "unlimited growth, off the film's composition, with solid C favoured; a dose converts or removes nearly all of the main solid within reach, so the amounts may depend on that assumed depth", "300 °C": "self-limited growth, off the film's composition, with solid C favoured; a dose converts or removes nearly all of the main solid within reach, so the amounts may depend on that assumed depth", "325 °C": "self-limited growth, off the film's composition, with solid C favoured", "350 °C": "self-limited growth, off the film's composition, with solid C favoured; a dose converts or removes nearly all of the main solid within reach, so the amounts may depend on that assumed depth", "375 °C": "unlimited growth, off the film's composition, with solid C favoured; a dose converts or removes nearly all of the main solid within reach, so the amounts may depend on that assumed depth", "400 to 450 °C": "unlimited growth, off the film's composition, with solid C favoured; a dose converts or removes nearly all of the main solid within reach, so the amounts may depend on that assumed depth; the co-reactant by itself, from the clean face, goes on depositing its own metal", "475 °C": "unlimited growth, off the film's composition, with solid C favoured; a dose converts or removes nearly all of the main solid within reach, so the amounts may depend on that assumed depth", "500 °C": "unlimited growth, off the film's composition, with solid C favoured; a dose converts or removes nearly all of the main solid within reach, so the amounts may depend on that assumed depth; the co-reactant by itself, from the clean face, goes on depositing its own metal", "525 to 600 °C": "unlimited growth, off the film's composition; a dose converts or removes nearly all of the main solid within reach, so the amounts may depend on that assumed depth; the co-reactant by itself, from the clean face, goes on depositing its own metal", "625 °C": "unlimited growth, off the film's composition; the co-reactant by itself, from the clean face, goes on depositing its own metal", "650 °C": "unlimited growth, off the film's composition"}, "°C": [100, 150, 200, 250, 300, 350, 400], "Cu in a cycle": [0, 2.6, 2.5, 2.5, 3.9, 19, 110], "Al in a cycle": [0, 0, 0, 0.85, 1.9, 13, 98], "Cu from the precursor alone, with no sink for its carbon": [0, 0.018, 0.023, 0.66, 0.82, 0.59, 1.1], "Cu from the precursor alone, if its residues can form solids, and its carbon graphite, with no barrier": [0, 0.018, 0.023, 0.66, 0.82, 0.34, 0.23], "atoms from Al(CH3)3 alone, in one dose after a long exposure of the clean face": [0, 0, 0, 0, 0.29, 3.4, 28], "atoms a nm² in a cycle with longer doses of [Cu(Me-amd)]2": {"300 °C, where a longer dose's amounts are still changing": {"times as long": [1, 10, 100], "Cu": [3.9, 3.5, 1.9], "Al": [1.9, 1.6, 0.91]}}, "atoms a nm² in a cycle with longer doses of Al(CH3)3": {"300 °C": {"times as long": [1, 10, 100], "Cu": [3.9, 7.0, 9.9], "Al": [1.9, 6.3, 29]}, "325 °C, where a longer dose's amounts are still changing": {"times as long": [1, 10, 100], "Cu": [7.9, 17, 27], "Al": [4.3, 18, 120]}, "350 °C": {"times as long": [1, 10, 100], "Cu": [19, 28, 38], "Al": [13, 52, 350]}}, "still_changing_in_the_last_cycle": "275 to 300 °C", "C left in broken ligands by its first dose": [0, 0.29, 4.4, 4.6, 0.53, 0.042, 0.09], "at_100_°C_where_the_cycles_give_no_growth": {"left_on_each_nm2": {"Al(Me-amd)*": 2.7, "Cu(Me-amd)*": 1.9, "Cu*": 1.6, "Al*": 1.1}, "Cu in a cycle, as the mean of the last 20 of 200 more": 0.49, "most_limiting_step": "Al(CH3)3* → Al(CH3)2* + CH3*, in the dose and purge of Al(CH3)3. Its barrier on the bare face is 0.01 eV. Made ten times faster both ways, it raises the growth a few cycles later from 0.0032 to 0.033, the most of 10 tried that pile up no residue. Over the last 20 of 200 more cycles the mean growth is 2.2 with that haste, and 0.49 without."}}, "rev-vdW-DF2, if every adsorbate crowds every other": {"50 to 75 °C": "no growth of CuAl2, with solid AlN favoured", "100 to 175 °C": "no growth of CuAl2, with solid C favoured", "200 to 225 °C": "self-limited growth, off the film's composition, with solid C favoured", "250 to 275 °C": "unlimited growth, off the film's composition, with solid C favoured", "300 °C": "self-limited growth, off the film's composition, with solid C favoured", "325 °C": "self-limited growth, off the film's composition, with solid C favoured; a dose converts or removes nearly all of the main solid within reach, so the amounts may depend on that assumed depth", "350 to 400 °C": "unlimited growth, off the film's composition, with solid AlN favoured; a dose converts or removes nearly all of the main solid within reach, so the amounts may depend on that assumed depth", "425 to 475 °C": "unlimited growth, off the film's composition, with solid AlN favoured", "500 to 550 °C": "unlimited growth, off the film's composition, with solid AlN favoured; a dose converts or removes nearly all of the main solid within reach, so the amounts may depend on that assumed depth", "575 to 625 °C": "unlimited growth, off the film's composition, with solid AlN favoured", "650 °C": "unlimited growth, with solid AlN favoured; the co-reactant by itself, from the clean face, goes on depositing its own metal"}}, "one_simulated_cycle": {"about": "Cycle 100 of rev-vdW-DF2's simulation at 275 °C, on each nm². Only the largest amounts are given.", "doses": [{"dose": "[Cu(Me-amd)]2", "gases_given_off_less_taken_up": {"[Cu(Me-amd)]2(g)": -0.35}, "left_after_its_purge": {"Cu*": 6.5, "CH3NC(CH)N*": 4.1, "Al(Me-amd)*": 0.7, "N*": 0.2}, "change_in_solids": {"Cu(s)": 2.3, "Cu9Al4(s)": -0.14, "Cu3Al(s)": -0.12}}, {"dose": "Al(CH3)3", "gases_given_off_less_taken_up": {"CH3(g)": 1.4, "Al(CH3)3(g)": -0.95, "Al(Me-amd)(CH3)2(g)": 0.7}, "left_after_its_purge": {"Cu*": 6.5, "CH3NC(CH)N*": 4.1, "N*": 0.2}, "change_in_solids": {"Cu(s)": -2.3, "Cu3Al(s)": 0.3, "Cu9Al4(s)": 0.16}}, {"dose": "H2", "gases_given_off_less_taken_up": {}, "left_after_its_purge": {"Cu*": 6.5, "CH3NC(CH)N*": 4.1, "N*": 0.2}, "change_in_solids": {}}]}, "simulated_window_up_to_400_°C": {"rev-vdW-DF2": "none", "r²SCAN+rVV10": "none", "optB88-vdW": "none", "RPBE": "none", "agreement": "No functional has one.", "rev-vdW-DF2, if every adsorbate crowds every other": "none", "self-limited growth, without the window's other conditions": {"rev-vdW-DF2": "100 to 150 and 250 to 350 °C", "r²SCAN+rVV10": "50 to 125 °C", "optB88-vdW": "125, 250 to 275 and 325 °C", "RPBE": "125 to 225 and 300 to 350 °C"}}}